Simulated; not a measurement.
{"formula": "Sr3Cu2Fe2O5S2", "space_group": "I4/mmm", "property": "band gap and magnetic moments under pressure", "method": {"name": "r²SCAN, from cells of slightly less and more volume with the shape and atoms relaxed, at 0 K", "program": "dft", "known_error": "In our tests of r²SCAN on nine mostly stiff crystals without moments, the gap's dE/d ln V was on average 1.0 eV from the measured one and its dE/dP 7 meV per GPa, though a soft crystal's error per GPa can be many times that, and those tests say nothing of a magnet's slopes."}, "notes": ["The remaining notes are on the crystal's structure and ground state.", "r²SCAN can choose the wrong magnetic order, or give one to a crystal that really has none."], "caution": "The crystal's structure or ground state is in some doubt; see the notes after the results.", "values": {"gap_slope_with_pressure_meV_per_GPa": 53.4, "gap_slope_with_log_volume_eV": -5.44, "least_direct_gap_slope_with_log_volume_eV": -5.56, "log_moment_slope_with_log_volume": 0.12, "hydrostatic_bulk_modulus_GPa": 102}, "structure": {"cell": {"a": 3.901, "c": 26.477}, "sites": [["Sr", "2a", 0, 0, 0], ["Sr", "4e", 0, 0, 0.1414], ["Cu", "4d", 0, 0.5, 0.25], ["Fe", "4e", 0, 0, 0.4291], ["O", "2b", 0, 0, 0.5], ["O", "8g", 0, 0.5, 0.0811], ["S", "4e", 0, 0, 0.3028]], "relaxed_in": "r²SCAN", "starting_structure": "a calculated one from the Materials Project"}, "ground_state": {"method": "r²SCAN", "program": "dft", "energy_above_hull_meV_per_atom": 0, "band_gap_eV": 0.88, "magnetic_order": "antiferromagnetic"}, "notes_on_the_results": {"notes": ["With 2% less and more volume (steps of 0.02 in ln V), and the shape and atoms relaxed, in the same magnetic order, the pressure changes by +2.13 and −1.95 GPa, which is a bulk modulus of 102 GPa. Each 1% of volume changes a by 0.22% and c by 0.56%.", "The r²SCAN gap changes by +106 meV when squeezed and by −111 meV when stretched, so dE/d ln V is −5.44 eV and dE/dP is 53.4 meV per GPa.", "The least direct gap changes by +109 meV when squeezed and by −114 meV when stretched, so its dE/d ln V is −5.56 eV and its dE/dP is 54.6 meV per GPa.", "The integral of the spin density's size, which is 0.60 μB per atom, changes by −0.24% when squeezed and by +0.23% when stretched, so d ln m/d ln V is 0.12.", "The remaining notes are on the crystal's structure and ground state.", "Without a U, the gap in r²SCAN of a compound with moments on an open d shell can be several times too narrow."]}, "run_times": {"this_property": ["r²SCAN relaxation in a fixed cell, 6 runs (28 atoms, 100 k-points, spin-polarised): from 39 s (2 steps) to 64 s (4 steps) on 16 vCPUs (AMD EPYC), summing to 5.2 min.", "r²SCAN single point with band energies, 3 runs (28 atoms, 100 k-points, bands at 28 k-points, spin-polarised): 34 to 39 s each on 16 vCPUs (AMD EPYC), summing to 1.8 min.", "Together these used 1.9 vCPU-hours."]}}